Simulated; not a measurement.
{"formula": "CdGaSbS", "space_group": "R3m", "property": "barrier to an atom's migration", "of": {"atom": "S", "mechanism": "interstitial", "path": "the easiest"}, "method": {"name": "HSE06 in a supercell, on paths from nudged elastic bands in the learned potential PET-MAD", "program": "The DFT code, with UPET 0.3.1 and ASE 3.30 for the paths", "known_error": "In our tests on 21 barriers of charged defects in insulators, nearly all of them vacancies, HSE06 missed the measured one by 0.16 eV on average and was too low in 17, where r²SCAN missed by 0.13 eV; none of those defects was neutral."}, "notes": ["The barrier is the least energy, above the lowest form of one isolated interstitial, at which the hops that were found join into an endless path. The energy to make the interstitial, its binding to other defects, and zero-point motion are left out.", "The supercell has 64 atoms and repeats every 12.0 Å, with the crystal's lattice held. The supercell is neutral, but its interstitial may pass charge to the crystal's bands, and a real one may be charged. The lattice is r²SCAN+rVV10's, and HSE06's own could give another barrier. Nothing is added to HSE06 for the dispersion forces that the ground state's method has.", "The potential's own figures, the hops' lengths, the neighbours at the saddle and the size corrections come from structures that the learned potential PET-MAD relaxed and DFT didn't. The potential was trained on r²SCAN.", "Each energy has its own size correction, for the strain between the defect and its periodic copies, which the potential finds in a cell of 256 atoms.", "HSE06 samples the supercell's whole zone with a mesh of 4 k-points.", "For such a defect a potential can be much farther from DFT than for a simple ion in a salt.", "The search follows a limited number of forms and hops, and can miss a lower path.", "Fixed settings of the search for hops, unless a run says otherwise: BFGS relaxes the defect's forms to 0.015 eV/Å or for 150 steps, whichever comes first. Each hop is first relaxed halfway along, in up to 5 of the roomiest ways past the atoms in between. Only hops that may bear on a barrier, and a few more, get a band, by one of those ways. Another way gets one only if its middle lies below that band's top, so a lower way can be missed. A band starts with 5 to 9 images between its ends, and has springs of 1 eV/Å² and the improved tangent. FIRE moves it to 0.3 eV/Å or for 25 steps, and then, with its top image climbing and looser limits for the others, to 0.04 eV/Å or for 80 steps. A band that passes a resting place is split there. A top image that hasn't settled is then moved on its own, by BFGS. A hop is given up if its ends relax to other places, if over 0.12 eV/Å is left on its top image, or if an atom jumps over 2.2 Å between images. In a larger cell BFGS relaxes each form and saddle to 0.01 eV/Å or for 110 steps, with a saddle kept from moving along its unstable mode, or along its band if none is found. It counts as lost there if its fastest atom's distance to one of its 4 nearest neighbours changes by over 0.3 Å. Any band still running 120 minutes into the search is stopped, and so is any relaxation at 180 minutes.", "Fixed settings of the denser bands in PET-MAD: up to 12 hops that still have no saddle, and may decide the easiest path or the barrier that was asked for, get such bands from two starts, and keep the lower. Those have 7 to 35 images between their ends, whatever number the run has set, and springs of 5 eV/Å². FIRE moves them whole for up to 250 steps, and only then do their top images climb, by BFGS. They are given up 220 minutes into the search, and in this potential the search's other two limits on time are 180 minutes longer than usual.", "Fixed settings of DFT's correction of a hop: it takes up to 10 quasi-Newton steps, which start from the potential's force constants and move no atom over 0.2 Å. They end once the next is predicted to change the energy by under 0.02 eV, or 0.06 after the last that is allowed, and that change is added. A saddle whose first forces reach 0.15 eV/Å (rms) is also tested by a step off it, if any step is left. HSE06 takes its own such steps after the semilocal functional's, from that one's geometry and force constants wherever it has settled the cell.", "The values leave out spin–orbit coupling.", "The remaining notes are on the crystal's structure and ground state.", "Without spin–orbit coupling, a narrow gap in r²SCAN+rVV10 of a compound of Sb, Te, Hg or Tl can be too wide as well as too narrow.", "With spin–orbit coupling a gap in r²SCAN+rVV10 is usually too narrow, so it needn't be nearer the real one than the gap without."], "caution": "Some of these results are doubtful; see the notes after them.", "structure": {"cell": {"a": 4.239, "c": 20.65}, "sites": [["Cd", "3a", 0, 0, 0], ["Ga", "3a", 0, 0, 0.489], ["Sb", "3a", 0, 0, 0.8655], ["S", "3a", 0, 0, 0.3762]], "relaxed_in": "r²SCAN+rVV10", "starting_structure": "a calculated one, made by putting other elements into a structure from the Materials Project or the Crystallography Open Database and relaxing it with the learned potential PET-OMat"}, "values": {"barrier_eV": 0.43, "path_crosses_the_crystal": "in the ab plane", "hops_calculated_in_DFT": [{"between": "form B and form D", "atoms_move_by_Å": [2.87, 0.89], "saddle_above_the_lowest_form_eV": 0.34}, {"between": "form D and form D", "length_Å": 2.04, "direction": "along a", "saddle_above_the_lowest_form_eV": 0.34}, {"between": "form B and form D", "atoms_move_by_Å": [2.08, 0.89], "saddle_above_the_lowest_form_eV": 0.34}, {"between": "form D and form D", "length_Å": 1.12, "direction": "along a", "saddle_above_the_lowest_form_eV": 0.43}, {"between": "form B and form D", "atoms_move_in_step": false, "atoms_move_by_Å": [2.14, 0.89], "saddle_above_the_lowest_form_eV": 0.43}, {"between": "form A and form D", "atoms_move_in_step": false, "atoms_move_by_Å": [2.18, 0.89], "saddle_above_the_lowest_form_eV": 0.43}, {"between": "form B and form D", "atoms_move_in_step": false, "atoms_move_by_Å": [2.97, 0.89], "saddle_above_the_lowest_form_eV": 0.43}, {"between": "form A and form D", "atoms_move_by_Å": [2.11, 0.89], "saddle_above_the_lowest_form_eV": 0.5}], "energy_above_the_lowest_form_eV": {"form A": 0.0, "form B": 0.0, "form D": 0.34}, "neighbours_of_the_atom_that_moves_farthest": {"at_the_limiting_saddle": "1 Ga at 2.29 Å, 1 Cd at 2.54 Å and 1 S at 2.04 Å", "nearest_other_atom_there": "Cd at 3.55 Å", "nearest_Ga_there_had_they_not_moved": "2.04 Å"}, "size_correction_in_the_barrier_eV": -0.01, "by_the_learned_potential_alone": {"barrier_eV": 0.55, "energies_along_the_limiting_hop_without_size_correction_eV": [0.47, 0.49, 0.53, 0.56, 0.54, 0.5, 0.48], "limiting_hop_bows_by_Å": 0.0}}, "ground_state": {"method": "r²SCAN+rVV10", "program": "dft", "energy_above_hull_meV_per_atom": 14, "magnetic_order": "none"}, "notes_on_the_results": {"notes": ["As the potential relaxes it, without DFT, the interstitial can rest in several forms. Form A is at (0.02, 0.43, 0.60), with 1 Sb at 2.36 Å and 1 Cd at 2.41 Å. Form B, which is as low, is at (0.12, 0.33, 0.60), with 1 Sb at 2.36 Å and 1 Cd at 2.41 Å. Form C, which is 0.22 eV higher, is at (0.01, 0.27, 0.57), with 1 Ga at 2.26 Å and 1 Sb at 2.41 Å. Form D, which is 0.47 eV higher, is a pair of S atoms 2.05 Å apart, in place of one on a site of S.", "For the lowest interstitial, the limiting saddle, the other forms and 6 of the other saddles, DFT's energy is that of a structure which the potential relaxed and DFT didn't, since DFT's forces on it were already small. As the potential relaxes it, form A has equivalent places 0.6 Å apart, which the search counts as one. No saddle was sought for the step between them, so if the path needs that step, the barrier may be higher.", "For comparison, r²SCAN+rVV10 by the DFT code puts the limiting saddle 0.47 eV above the same form of the interstitial, with the same correction for the cell's size, where HSE06 has 0.43. r²SCAN+rVV10's forces were already small for the interstitial and the saddle, which it left as the potential had relaxed them.", "The interstitial and the saddle were both started with a spin, and ended with none.", "On the interstitial and the saddle as the potential had relaxed them, HSE06 found forces of 0.05 and 0.03 eV/Å (rms), for which the change from relaxing, under 0.02 eV, was only estimated.", "Of 40 candidate hops, the potential has a finished band for 21. The search dropped 9 of the 40 beforehand, for lying over about 5 eV halfway or for sliding to another resting place. With no correction for the cell's size, it has the limiting hop's top at 0.56 eV. The lowest hops that this calculation left to the potential are one from form A to form B, of 1.10 Å, with its top at 0.01 eV; one from form D to form D, in which the interstitial only turns in place, 2 atoms moving by 0.88 and 0.88 Å, at 0.72 eV; one from form A to form D, in which 2 atoms move together, by 2.74 and 1.28 Å, at 0.72 eV. Those with no finished band include one from form D to form D, in which 3 atoms move, by 2.06, 0.89 and 0.89 Å, whose roughly relaxed middle lies at 0.83 eV.", "HSE06's barrier was sought only for the easiest path. In the semilocal functional, the easiest path takes 0.47 eV, and joining hops into one network in all three directions takes 0.88 eV, by a calculation that rests partly on structures which only the potential relaxed.", "In the supercell the potential has 0.56 eV for the saddle that limits its own easiest path, and on the same structures, with no atom moved, a second potential, PET-OMat, has 0.50 eV."]}, "run_times": {"this_property": ["HSE06 single point (4 atoms, 108 k-points): 12 s on 16 vCPUs (AMD EPYC).", "HSE06 single point, 11 runs (65 atoms, 4 k-points, spin-polarised): 87 s to 3.9 min each on 32 vCPUs, summing to 28 min.", "The learned potential PET-MAD, relaxations and nudged elastic bands for an interstitial's hops, then single points of the smaller cell in PET-OMat (65 atoms, at least 21 paths, minima and saddles relaxed again with 257 atoms): 2.5 h on 16 vCPUs (AMD EPYC).", "The learned potential PET-MAD, finite-difference Hessian to precondition DFT's steps, 11 runs (65 atoms): 35 to 49 s each on 4 vCPUs, summing to 8.5 min.", "r²SCAN+rVV10 single point, 12 runs (65 atoms, 4 k-points, spin-polarised): 26 to 82 s each on 16 vCPUs, summing to 11 min.", "Together these used 58 vCPU-hours."]}}